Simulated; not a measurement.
{"formula": "CmSbSe", "space_group": "P4/nmm", "property": "electric field gradients and quadrupole couplings", "method": {"name": "r²SCAN+rVV10", "program": "dft", "known_error": "In our tests on 74 crystals, none a known magnet or with a U, 83 quadrupole couplings lay typically 10% from the measured ones, but small ones can be far off, and in four salts with nearly degenerate d orbitals Fe's Mössbauer splittings were mostly 1.6 to 3 times too large."}, "notes": ["The gradients are for atoms at rest. Vzz is the tensor's principal value of largest size. A coupling is the size of eQVzz/h, for the isotope's tabulated quadrupole moment Q (Stone, IAEA, INDC(NDS)-0833, 2021).", "Spin–orbit coupling is left out, which can move the gradients at and beside Cm and Sb. In our tests it moved some heavy elements' by next to nothing, and Bi's in Bi₂Se₃ by over half.", "The gradients are those of the magnetic state, whose order, uneven filling of the orbitals or slight distortion can give a site a gradient or an asymmetry that the structure's symmetry forbids. Where it makes a site's atoms differ, the largest is given. An NQR line leaves out the hyperfine field of that order, which would split it.", "The remaining notes are on the crystal's structure and ground state.", "Nearly all the compounds of Cm from which the hull is built are copies of like elements' compounds, so a missing competing phase is likelier than usual."], "caution": "The crystal's structure or ground state is in some doubt; see the notes after the results.", "structure": {"origin_choice": 2, "cell": {"a": 4.168, "c": 8.96}, "sites": [["Cm", "2c", 0.25, 0.25, 0.2961], ["Sb", "2a", 0.75, 0.25, 0], ["Se", "2c", 0.25, 0.25, 0.6266]], "relaxed_in": "r²SCAN+rVV10", "starting_structure": "a guess, made by putting other elements into another crystal's structure, with its cell estimated from like compounds, by learned potentials and a fit to DFT's volumes"}, "values": {"sites": {"Cm": {"Vzz_1e21_V_per_m2": null}, "Sb": {"Vzz_1e21_V_per_m2": -41.6, "asymmetry": 0.0, "Vzz_axis": "along c", "isotope": "121Sb", "quadrupole_coupling_size_MHz": 546, "highest_NQR_line_MHz": 164}, "Se": {"Vzz_1e21_V_per_m2": -5.59, "asymmetry": 0.02}}}, "ground_state": {"method": "r²SCAN+rVV10", "program": "dft", "energy_above_hull_meV_per_atom": 0, "magnetic_order": "antiferromagnetic"}, "notes_on_the_results": {"notes": ["In 10²¹ V/m², Vzz comes out as −2.5 (asymmetry 0.10) at Cm. That isn't given as a value, since the f shell may be partly filled, and this calculation can't be relied on for which of its orbitals are filled.", "By Löwdin's projections, Sb's p orbital along the axis of Vzz holds 1.40 electrons, and the two across it 0.99 each on average. These counts move charge from anions to cations, so they compare only between sites with like neighbours, and to about 0.03 electron. In our tests such counts followed large changes of a gradient, but not always those of about 10%.", "The remaining notes are on the crystal's structure and ground state.", "r²SCAN+rVV10 can choose the wrong magnetic order in a metal."]}, "run_times": {"this_property": ["r²SCAN+rVV10 single point with electric field gradients (12 atoms, 192 k-points, spin-polarised): 62 s on 16 vCPUs (Intel Xeon).", "r²SCAN+rVV10 single point (12 atoms, 192 k-points, spin-polarised): 70 s on 16 vCPUs (Intel Xeon).", "Together these used 35 vCPU-minutes."]}}